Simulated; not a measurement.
{"formula": "YMnRuSi2", "space_group": "I-4m2", "property": "surface energy and work function", "of": {"face": "(1 0 1)", "terminations": ["half a plane of Y, with Mn at 0.93 Å beneath it as cut", "half a plane of Y, with Ru at 0.93 Å beneath it as cut"]}, "method": {"name": "r²SCAN on a slab", "program": "dft", "known_error": "In our r²SCAN tests on four faces of Fe and Ni, work functions were 0.25 to 1.0 eV too low, and Fe's mean surface energy matched measurement; other magnets' are untested."}, "notes": ["The slab was started in the crystal's magnetic order, and no other was tried at the face.", "The surface stress is rough: in our test on one face of a metal, it went from 0.8 to 1.9 N/m with the mesh and the thickness.", "The moments are sizes, for each element's outermost atoms, however deep those lie. Each is within a sphere whose radius is about 0.4 of its atom's shortest bond, so a change in that bond at the face changes the value by that alone.", "The cut leaves half of one plane on each side, and a face that ends in a whole plane can have very different values.", "The cut breaks 18.2 Y–Si (3.07 Å), 9.1 Mn–Ru (2.81 Å), 9.1 Y–Mn (3.25 Å), 9.1 Y–Ru (3.25 Å), 4.6 Mn–Si (2.40 Å) and 4.6 Ru–Si (2.40 Å) bonds per nm², for the two new faces together.", "The slab's two sides differ, so its energy and stress are their means, and any pair of numbers is in the order of the terminations.", "The slab is bare and stoichiometric. A learned potential (PET-OMat) chose its cut and starting positions, from which r²SCAN relaxed it, with its middle held. A reconstruction may have been missed, and no other thickness was tried.", "The remaining notes are on the crystal's structure and ground state.", "r²SCAN can give a metal moments that are too large, or that the real one lacks, and can choose the wrong order."], "structure": {"cell": {"a": 3.979, "c": 10.292}, "sites": [["Y", "2a", 0, 0, 0], ["Mn", "2c", 0, 0.5, 0.25], ["Ru", "2d", 0, 0.5, 0.75], ["Si", "4e", 0, 0, 0.3806]], "relaxed_in": "r²SCAN", "starting_structure": "a calculated one from the Open Quantum Materials Database", "slab": {"atoms": 30, "thickness_A": 11.1, "surface_cell": {"a": 3.98, "b": 11.03, "gamma": 90.0}}}, "values": {"mean_surface_energy_J_per_m2": 2.2, "work_function_eV": [3.36, 3.65], "mean_tensile_surface_stress_averaged_over_directions_N_per_m": 0.6, "outer_atoms_move_out_from_slab_middle_A": [{"Y": -0.23}, {"Y": -0.23}], "moment_within_spheres_of_topmost_atoms_μB": [{"Mn": 3.48}, {"Mn": 3.04}], "their_moment_within_spheres_in_the_crystal_μB": [{"Mn": 2.99}, {"Mn": 2.99}]}, "ground_state": {"method": "r²SCAN", "program": "dft", "energy_above_hull_meV_per_atom": 0, "magnetic_order": "ferromagnetic"}, "notes_on_the_results": {"notes": ["Another cut of this face gives 2.09 J/m², as the mean of its two sides."]}, "run_times": {"this_property": ["The learned potential PET-OMat, first guess at the structure, which DFT may not use (5 atoms): 11 s on 4 vCPUs (AMD EPYC).", "The learned potential PET-OMat, screening and relaxations of candidate slabs, 3 runs (at most 96 atoms): from 38 s (1 face) to 3.0 min (13 faces) on 16 vCPUs (AMD EPYC), summing to 4.5 min.", "r²SCAN relaxation in a fixed cell, 7 runs (spin-polarised, cell with vacuum): from 26 s (10 atoms, 100 k-points, 4 steps) to 6.8 min (40 atoms, 25 k-points, 6 steps) on 16 vCPUs, summing to 15 min.", "r²SCAN single point, 12 runs (spin-polarised): from 40 s (10 atoms, 196 k-points, cell with vacuum) to 6.5 min (40 atoms, 49 k-points, cell with vacuum) on 16 vCPUs, summing to 23 min.", "r²SCAN single point, 2 runs (5 atoms, spin-polarised): 1.8 min (2,548 k-points) and 4.1 min (2,450 k-points) on 4 vCPUs (Intel Xeon).", "Together these used 12 vCPU-hours.", "These runs were for 7 cuts of its faces together."]}}